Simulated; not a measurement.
{"formula": "Sn2GeI6", "space_group": "P-31m", "property": "refractive index and optical absorption", "method": {"name": "r²SCAN+rVV10 by independent particles, moved to HSE06's gap, without excitons, local fields, phonons or spin–orbit coupling", "program": "dft", "known_error": "In our tests on 54 crystals with direct gaps over 1.2 eV, it missed the refractive index measured below the gap by 3% on average, while Abbe numbers were about a quarter too high, and absorption near the edge was often only half the measured."}, "notes": ["Local fields would lower the index and the absorption most for light polarised perpendicular to its layers. In our tests on four layered semiconductors, that index less the one within the layers was 0.2 to 0.6 too high, so a large birefringence may be half the real one, and a small one many times too small or of the wrong sign. If p, d or f levels of I form a band edge, spin–orbit coupling mixes them, which can brighten a weak or forbidden transition, though not one that parity forbids, and can shrink the spread between polarisations.", "The onsets share the error of HSE06's gap. In our tests on 31 oxides and halides of Zn, Cd, Ga, In, Ge, Sn or Sb, HSE06's gap was nearly always narrower than the measured one, by 0.55 eV on average.", "The remaining notes are on the crystal's structure and ground state.", "The gap of a halide in r²SCAN+rVV10 is typically 25 to 35% too narrow, by our tests.", "With spin–orbit coupling a gap in r²SCAN+rVV10 is usually too narrow, so it needn't be nearer the real one than the gap without."], "caution": "Some of these results are doubtful; see the notes after them.", "structure": {"cell": {"a": 7.618, "c": 6.999}, "sites": [["Sn", "2c", "1/3", "2/3", 0], ["Ge", "1a", 0, 0, 0], ["I", "6k", 0.3176, 0, 0.2596]], "relaxed_in": "r²SCAN+rVV10", "starting_structure": "a calculated one from the Alexandria database"}, "values": {"refractive_index_at_long_wavelengths": 2.67, "electronic_permittivity": 7.16, "refractive_index_at_589_nm": 2.98, "refractive_index_at_589_nm_by_polarisation": {"across c": 3.03, "along c": 2.88}, "birefringence_at_long_wavelengths": 0.093, "birefringence_at_589_nm": 0.149, "abbe_number": null, "onset_of_direct_absorption_at_1_per_μm_eV": 2.65, "onset_above_band_gap_eV": 0.27, "onset_of_direct_absorption_at_10_per_μm_eV": 3.03, "direct_absorption_at_589_nm_per_μm": 0, "efficiency_of_an_ideal_solar_cell_0.5_μm_thick_by_direct_absorption_percent": 10.2}, "ground_state": {"method": "r²SCAN+rVV10", "program": "dft", "energy_above_hull_meV_per_atom": 5, "magnetic_order": "none"}, "notes_on_the_results": {"notes": ["Every transition is moved up by 0.38 eV, which makes the least direct gap 2.38 eV, as in HSE06. That is also its band gap.", "The transition across r²SCAN+rVV10's least direct gap, at A, is weak: its Kane energy 2|p|²/m is 0.61 eV, as a mean over polarisations (0.00 across c and 1.8 along c). That is summed over the 2 transitions within about 0.03 eV of the lowest. The first transition at that point whose mean Kane energy is 1 eV or more lies 0.62 eV higher.", "Some polarisation reaches 1 per μm at 2.46 eV, and at 2.74 eV all of them do, a spread of 0.28 eV. By axis, it is first reached at 2.74 eV across c and 2.46 eV along c.", "Up to 9 eV, the mean ε₂, smoothed by 0.1 eV, has peaks of 16 at 4.5 eV and 5.1 at 8.5 eV.", "The mean index rises by 0.3317 from 656 to 486 nm, for an Abbe number of 6.0, which doesn't count, since the crystal absorbs at or near those wavelengths.", "Sunlight (AM1.5G) offers 7.8 mA/cm² above the band gap of 2.38 eV, of which a film 500 nm thick on a mirror, with no reflection at its front, absorbs 5.4. With only the radiative loss of a perfect absorber with that gap, a film's efficiency would be 10.2%.", "Spin–orbit coupling, which is left out, narrows the least direct gap by 0.18 eV, and may move the onsets by as much."]}, "run_times": {"this_property": ["HSE06 single point with band energies (9 atoms, 36 k-points, bands at 2 k-points): 13 s on 16 vCPUs (AMD EPYC).", "r²SCAN+rVV10 single point with independent-particle optics (9 atoms, 4×4×4 k-mesh, 132 bands, k·p interpolation between the k-points): 1.7 min on 4 vCPUs (Intel Xeon).", "r²SCAN+rVV10 single point with independent-particle optics (9 atoms, 4×4×4 k-mesh, 1 k-point for the optics, 20 empty bands): 39 s on 4 vCPUs (Intel Xeon).", "Together these used 13 vCPU-minutes."]}}